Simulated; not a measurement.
{"formula": "Ce3S4", "space_group": "I-43d", "property": "surface energy and work function", "of": {"face": "(1 1 0)", "termination": "half a plane of S, with Ce at 0.74 Å beneath it as cut"}, "method": {"name": "r²SCAN on a slab", "program": "dft"}, "notes": ["The cut leaves half of one plane on each side, and a face that ends in a whole plane can have very different values.", "The cut breaks 22.5 Ce–S (2.91 to 3.12 Å) bonds per nm², for the two new faces together.", "The slab is bare and stoichiometric. A learned potential (PET-OMat) chose its cut and starting positions, from which r²SCAN relaxed it.", "The remaining notes are on the crystal's structure and ground state.", "r²SCAN leaves the 4f electron of trivalent Ce at the Fermi level, which can make an insulator a metal. A partly filled 4f shell has several states in r²SCAN, and a calculation can end in one that is up to 0.1 eV per atom above the lowest.", "r²SCAN can give a metal moments that are too large, or that the real one lacks, and can choose the wrong order."], "caution": "Some of these results are doubtful; see the notes after them.", "structure": {"cell": {"a": 8.681}, "sites": [["Ce", "12a", 0.375, 0, 0.25], ["S", "16c", 0.074, 0.074, 0.074]], "relaxed_in": "r²SCAN", "starting_structure": "a calculated one from the Materials Project", "slab": {"atoms": 28, "thickness_A": 12.3, "surface_cell": {"a": 7.51, "b": 7.51, "gamma": 109.5}}}, "values": {"surface_energy_J_per_m2": null, "work_function_eV": null}, "ground_state": {"method": "r²SCAN", "program": "dft", "energy_above_hull_meV_per_atom": 1, "magnetic_order": "ferromagnetic", "kind_of_order_is_decided_in_this_method": false}, "notes_on_the_results": {"notes": ["Those differ slightly, which adds to the error of any difference between the runs, and can by itself fail a check.", "The slab, or the cell that it's set against, may not have kept the crystal's state of spins and orbitals. So its figures are unreliable, and none is given as a value.", "The remaining notes are on the crystal's structure and ground state.", "The magnetic order is undecided, since an order that lay near or below parallel spins in rougher runs has no final run on this structure.", "A distortion to a lower symmetry shifts atoms by up to 0.02 Å, which is averaged out in the structure that is given."], "on_the_method": {"known_error": "None applies, since it gives no value."}}, "run_times": {"this_property": ["The learned potential PET-OMat, first guess at the structure, which DFT may not use (28 atoms): 12 s on 4 vCPUs (Intel Xeon).", "The learned potential PET-OMat, screening and relaxations of candidate slabs, 4 runs: from 52 s (at most 96 atoms, 1 face) to 99 s (at most 96 atoms, 7 faces) on 16 vCPUs, summing to 4.8 min.", "r²SCAN relaxation in a fixed cell, with its SCF unconverged, 8 runs (spin-polarised, cell with vacuum): from 22 min (28 atoms, 25 k-points) to 5.8 h (84 atoms, 9 k-points) on 16 vCPUs (AMD EPYC), summing to 31 h.", "r²SCAN relaxation in a fixed cell, unfinished (56 atoms, 15 k-points, spin-polarised, cell with vacuum): 5.0 h on 32 vCPUs (AMD EPYC).", "r²SCAN relaxation in a fixed cell, 3 runs (spin-polarised, cell with vacuum): from 6.7 min (28 atoms, 25 k-points, 7 steps) to 17 min (56 atoms, 15 k-points, 6 steps) on 16 vCPUs (AMD EPYC), summing to 38 min.", "r²SCAN single point, 3 runs (spin-polarised, cell with vacuum): from 6.8 min (28 atoms, 64 k-points) to 33 min (56 atoms, 40 k-points) on 16 vCPUs (AMD EPYC), summing to 58 min.", "r²SCAN single point, with its SCF unconverged, 3 runs (28 atoms, spin-polarised): from 41 min (384 k-points) to 84 min (400 k-points) on 16 vCPUs (AMD EPYC), summing to 3.4 h.", "r²SCAN single point, with its SCF unconverged, 2 runs (56 atoms, 192 k-points, spin-polarised): 2.3 to 4.3 h each on 32 vCPUs (AMD EPYC).", "r²SCAN single point, 3 runs (28 atoms, spin-polarised): from 68 min (384 k-points) to 4.7 h (400 k-points) on 32 vCPUs (Intel Xeon), summing to 7.4 h.", "r²SCAN single point, out of memory (56 atoms, 192 k-points, spin-polarised): 3 s on 32 vCPUs (AMD EPYC).", "r²SCAN relaxation in a fixed cell (28 atoms, 25 k-points, spin-polarised, cell with vacuum, 6 steps): 67 min on 32 vCPUs (AMD EPYC).", "r²SCAN relaxation in a fixed cell, out of memory, 3 runs (84 atoms, 9 k-points, spin-polarised, cell with vacuum): 3 to 4 s each on 32 vCPUs (AMD EPYC), summing to 10 s.", "Together these used 1227 vCPU-hours.", "These runs were for 8 cuts of its faces together."]}}